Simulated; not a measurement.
{"formula": "MnS", "space_group": "F-43m", "property": "the electronic and static permittivities, Born charges and optical vibrations at Γ", "method": {"name": "the dielectric response, starting from the crystal as relaxed in r²SCAN+rVV10", "program": "our DFT code", "run_in": "r²SCAN+rVV10, with HSE06's ε∞", "by_quantity": ["birefringence: HSE06, on the structure from r²SCAN+rVV10, of the electrons alone, at long wavelengths; in size", "electronic permittivity: HSE06, on the structure from r²SCAN+rVV10", "refractive index: HSE06, on the structure from r²SCAN+rVV10, of the electrons alone, at long wavelengths"], "in_general": "Perturbation theory gives the electronic permittivity and, except in most magnets, the Born charges. Where it can't take the ground state's functional, another stands in. Harmonic vibrations give the ions' part. Against measurements, r²SCAN's electronic permittivity was typically 5% off (HSE06's 2%), at worst 31% high or 66% low, and the top frequency 3%. Across 120 crystals, r²SCAN's static permittivity was typically 4% off below 20, and 21% above. Our DFT code gives the electrons' response and force constants. A repeat uses VASP. Our own scripts take slopes where runs give only forces or Berry phases, impose symmetry and sum rules, find the modes, and apply Gonze and Lee's formulas."}, "caution": "Some of these results are doubtful; see the notes after them.", "structure": {"cell": {"a": 5.515}, "sites": [["Mn", "4a", 0, 0, 0], ["S", "4c", 0.25, 0.25, 0.25]], "relaxed_in": "r²SCAN+rVV10", "starting_structure": "a measured one from the Crystallography Open Database"}, "values": {"electronic_permittivity": "5.13 (in HSE06, on the structure from r²SCAN+rVV10)", "static_permittivity": 7.5, "refractive_index": "2.266 (in HSE06, on the structure from r²SCAN+rVV10)", "birefringence": "0 (in HSE06, on the structure from r²SCAN+rVV10)", "lowest_optical_vibration_at_Γ_in_cm⁻¹": "292 (in r²SCAN+rVV10)", "highest_vibration_at_Γ_without_the_longitudinal_shift_in_cm⁻¹": "292 (in r²SCAN+rVV10)", "highest_vibration_at_Γ_with_the_longitudinal_shift_in_cm⁻¹": 354}, "notes_on_the_results": {"notes": ["Our DFT code calculated the vibrations at Γ and the Born charges in r²SCAN+rVV10, from the forces and the Berry phases with atoms moved, for the relaxed crystal, in its magnetic order and averaged over that order's domains. Perturbation theory here doesn't take that functional with spin, so the electronic permittivity is HSE06's, on the same structure. The field's k-mesh was a little too coarse. So the response is corrected by half of the change that PBEsol+U shows from that mesh to a converged one, since HSE06's electronic permittivity changed by about that share in our tests. Uncorrected, its mean is 5.07. In our tests HSE06's electronic permittivity was 5% below the measured one in MnO, and 7 to 25% below PBEsol+U's in four oxides.", "Electronic permittivity ε∞, with the ions held: 5.13. Well below the gap and above the vibrations, the mean gives a refractive index of 2.266.", "Born charges in e, as means over directions: Mn +1.88, S −1.88.", "Static permittivity, with the ions free and the cell held: 7.52. The ions' part comes from the vibration at 292 cm⁻¹, whose kinetic energy is 63% S and 37% Mn.", "Optical vibrations at Γ, without the longitudinal shift, in cm⁻¹: 292* (×3). Those marked * are infrared-active. With the field that a long polar wave brings, the highest frequency in any direction is 354 cm⁻¹.", "For comparison, the crystal was relaxed again and calculated wholly in PBEsol, with a U of 3.9 eV on Mn, without dispersion forces. Its volume there is 5.0% larger. That gives a mean electronic permittivity of 5.39 and a static one of 7.85, with the lowest vibration at 284 cm⁻¹."], "on_the_method": {"caveats": ["Our DFT code calculated the vibrations at Γ and the Born charges in r²SCAN+rVV10, from the forces and the Berry phases with atoms moved, for the relaxed crystal, in its magnetic order and averaged over that order's domains. Perturbation theory here doesn't take that functional with spin, so the electronic permittivity is HSE06's, on the same structure. The field's k-mesh was a little too coarse. So the response is corrected by half of the change that PBEsol+U shows from that mesh to a converged one, since HSE06's electronic permittivity changed by about that share in our tests. Uncorrected, its mean is 5.07. In our tests HSE06's electronic permittivity was 5% below the measured one in MnO, and 7 to 25% below PBEsol+U's in four oxides."]}}, "run_times": {"this_calculation": ["Our DFT code, r²SCAN+rVV10 finite-difference Γ-point phonons with their ground state (8 atoms, 5×5×5 k-mesh, spin-polarised): 3.4 min on 16 vCPUs (Intel Xeon).", "Our DFT code, r²SCAN+rVV10 single point with Berry-phase polarisation (8 atoms, 6×6×6 k-mesh, spin-polarised): 85 s on 4 vCPUs (AMD EPYC).", "Our DFT code, r²SCAN+rVV10 single point with Berry-phase polarisation, 4 runs (8 atoms, 6×6×6 k-mesh, spin-polarised): 23 to 45 s each on 16 vCPUs (AMD EPYC), summing to 2.5 min.", "Our DFT code, HSE06 single point (8 atoms, 32 k-points, spin-polarised): 40 s on 16 vCPUs (AMD EPYC).", "Our DFT code, HSE06 DFPT permittivity and Born charges with their ground state (8 atoms, 32 k-points, spin-polarised): 8.4 min on 16 vCPUs (AMD EPYC).", "Our DFT code, PBEsol+U single point, 3 runs (8 atoms, spin-polarised): from 6 s (75 k-points) to 17 s (245 k-points) on 4 vCPUs, summing to 36 s.", "Our DFT code, PBEsol+U single point with band energies, 4 runs (8 atoms, 245 k-points, spin-polarised): from 19 s (bands at 23 k-points) to 31 s (bands at 38 k-points) on 4 vCPUs, summing to 98 s.", "Our DFT code, PBEsol+U DFPT permittivity and Born charges with their ground state (8 atoms, 32 k-points, spin-polarised): 54 s on 4 vCPUs (AMD EPYC).", "Our DFT code, PBEsol+U DFPT permittivity and Born charges with their ground state (8 atoms, 5×5×5 k-mesh, 6×6×6 k-mesh for the field's response in a reduced basis, spin-polarised): 95 s on 16 vCPUs (AMD EPYC).", "Our DFT code, PBEsol+U relaxation (8 atoms, 75 k-points, spin-polarised, 5 steps): 23 s on 4 vCPUs (Intel Xeon).", "Our DFT code, PBEsol+U DFPT Γ-point phonons, permittivity and Born charges with their ground state (8 atoms, 75 k-points, 144-point k-mesh for the field's response in a reduced basis, spin-polarised): 2.4 min on 16 vCPUs (Intel Xeon).", "Together these used 5.4 vCPU-hours."]}}